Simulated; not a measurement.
{"formula": "Rb4SnO4", "space_group": "P-1", "property": "Seebeck coefficient against doping and temperature", "of": {"carriers": "holes"}, "method": {"name": "Boltzmann equation at a constant relaxation time, on HSE06's bands with spin–orbit coupling, as our own script fitted them to its levels and r²SCAN's", "program": "The DFT code and BoltzTraP2 26.3.1", "known_error": "In our only tests with gaps over 1 eV in r²SCAN, on three oxides and TiCoSb, whose gaps reach 2.2 eV, it fell short of all 14 measured coefficients, typically by a third. Our checks add no k-points between the lines that a note describes, so a value can occasionally be off by several times what they show, above all where many bands cross near an edge, as in a supercell."}, "notes": ["Each mass is that of one parabolic band with as many holes and the same conductivity or Seebeck coefficient.", "The values without an axis are for grains of all orientations side by side. In so low a symmetry the axes are the conductivity's principal ones, which are found anew at each doping and temperature.", "While one sign of carrier conducts, the coefficient depends on how the relaxation time changes with energy, and not on its length. The second set of values has scattering in proportion to the density of states, which in doped crystals missed measurements by more, nearly always falling short, and sometimes had the wrong sign.", "Doping only moves the Fermi level in the static crystal's bands, which is crude at 10²¹ per cm³. Phonon drag and polarons are left out, and whether the crystal can be so doped or so heated isn't calculated.", "The remaining notes are on the crystal's structure and ground state.", "The gap in r²SCAN is typically 20 to 30% too narrow, by our tests."], "caution": "Some of these results are doubtful; see the notes after them.", "values": {"net_doping_per_cm3": [1e+18, 1e+19, 1e+20, 1e+21], "seebeck_coefficient_microvolt_per_K": {"300 K": [693, 495, 300, 121], "600 K": [794, 596, 398, 205], "900 K": [852, 654, 456, 260]}, "seebeck_coefficient_with_scattering_by_density_of_states_microvolt_per_K": {"300 K": [609, 410, 215, 39], "600 K": [724, 526, 328, 133], "900 K": [788, 589, 391, 194]}, "seebeck_coefficient_by_axis_microvolt_per_K": {"best conducting": {"300 K": [692, 494, 299, 119], "600 K": [786, 588, 390, 194], "900 K": [837, 638, 440, 243]}, "second": {"300 K": [690, 492, 297, 116], "600 K": [793, 595, 397, 204], "900 K": [null, null, null, null]}, "third": {"300 K": [707, 509, 315, 142], "600 K": [826, 627, 430, 239], "900 K": [null, null, null, null]}}, "conductivity_over_relaxation_time_1e18_per_ohm_m_s": {"300 K": [0.0044, 0.044, 0.42, 3.0], "600 K": [0.0016, 0.016, 0.16, 1.4], "900 K": [0.00091, 0.009, 0.09, 0.83]}, "conductivity_over_relaxation_time_by_axis_1e18_per_ohm_m_s": {"best conducting": {"300 K": [0.0072, 0.071, 0.68, 4.8], "600 K": [0.0026, 0.025, 0.25, 2.1], "900 K": [0.0013, 0.013, 0.13, 1.2]}, "second": {"300 K": [0.0044, 0.044, 0.42, 2.9], "600 K": [0.0016, 0.016, 0.15, 1.3], "900 K": [null, null, null, null]}, "third": {"300 K": [0.0017, 0.017, 0.16, 1.2], "600 K": [0.00074, 0.0074, 0.073, 0.65], "900 K": [null, null, null, null]}}, "fermi_level_below_the_valence_band_top_eV": {"300 K": [-0.15, -0.09, -0.03, 0.04], "600 K": [-0.39, -0.27, -0.15, -0.02], "900 K": [-0.65, -0.47, -0.29, -0.11]}, "conductivity_mass_in_electron_masses": {"300 K": [6.4, 6.4, 6.7, 9.5], "600 K": [17, 17, 18, 21], "900 K": [31, 31, 31, 34]}, "seebeck_mass_in_electron_masses": {"300 K": [4.7, 4.7, 4.7, 4.6], "600 K": [5.1, 5.1, 5.1, 5.0], "900 K": [5.4, 5.4, 5.3, 5.3]}, "highest_power_factor_over_relaxation_time_1e10_W_per_m_K2_s": {"300 K": 5.3, "600 K": 5.7, "900 K": 5.6}, "doping_at_that_power_factor_per_cm3": {"300 K": 4e+20, "600 K": 1e+21, "900 K": 1e+21}, "seebeck_coefficient_at_that_power_factor_microvolt_per_K": {"300 K": 184, "600 K": 205, "900 K": 260}, "gap_of_these_bands_eV": 3.8}, "structure": {"cell": {"a": 6.787, "b": 6.816, "c": 10.127, "alpha": 71.57, "beta": 79.09, "gamma": 66.5}, "sites": [["Rb", "2i", 0.2139, 0.4658, 0.1217], ["Rb", "2i", 0.2371, 0.2633, 0.5318], ["Rb", "2i", 0.2572, 0.9114, 0.3374], ["Rb", "2i", 0.278, 0.0065, 0.9426], ["Sn", "2i", 0.2747, 0.6564, 0.7475], ["O", "2i", 0.039, 0.7999, 0.8745], ["O", "2i", 0.1266, 0.6632, 0.5957], ["O", "2i", 0.4497, 0.3529, 0.8505], ["O", "2i", 0.4613, 0.8348, 0.6881]], "relaxed_in": "r²SCAN", "starting_structure": "a measured one from the Crystallography Open Database"}, "ground_state": {"method": "r²SCAN", "program": "dft", "energy_above_hull_meV_per_atom": 0, "magnetic_order": "none"}, "notes_on_the_results": {"notes": ["The holes are so heavy that they may hop rather than move in bands, which the calculation assumes.", "The bands are r²SCAN's, corrected by a fit to HSE06's own levels at 37 k-points. Near the edges the fit misses a point that is left out of it by about 6 meV, on average.", "The bands have a gap of 3.80 eV, against a gap of 2.82 eV in r²SCAN with spin–orbit coupling.", "Within 0.3 eV of their top, the valence bands have maxima at the zone-boundary point k = (0.5, 0.5, 0) (one valley), at the zone-boundary point k = (0, 0, 0.5) (one valley, 0.04 eV lower), at the zone-boundary point k = (0.5, 0.5, 0.5) (one valley, 0.08 eV lower), at a point near k = (0.05, −0.08, 0.08) (one valley, 0.14 eV lower) and further off at other points. Here k is in the reciprocal axes of the conventional cell. Valleys with a barrier of under 15 meV between them count as one. Where two bands cross, the interpolation can make the crossing look like a valley.", "The sums count the calculated bands' states within 1.2 eV of the band edges, with BoltzTraP2's limit on the Fermi function's argument (fd._FD_XMAX) set to 60. For the second set, our script finds the mean squared velocity at each energy in bins of 0.005 meV, on up to eight randomly shifted k-meshes.", "BoltzTraP2 interpolated the bands from 482 k-points that symmetry leaves distinct, and misses further points near the edges by about 2 meV. The crystal's lattice planes lie up to 9.6 Å apart, so each k-point near a band edge was put on a line of 16 across the zone, at right angles to those planes. As a check, the sums were repeated with lines of half as many, and with a Fourier series that is smoother from one line to the next, each time with other random shifts. That changes the given tables of Seebeck coefficients and conductivities by 5% or less, with a coefficient's size taken as at least 86 μV/K and at most 500. Any that it changes by over 5%, or doesn't give, is null, as is an axis's coefficient wherever its conductivity is. So is any mass or power factor that rests on one, or itself changes by over 10%, or whose best doping isn't settled.", "The highest power factor is sought among the dopings of 10¹⁷ to 10²¹ per cm³ that give the coefficient the carriers' own sign, and leave the Fermi level within 0.5 eV of the gap. At 600 and 900 K it is still rising at one of those limits."]}, "run_times": {"this_property": ["r²SCAN+SOC single point with band energies, 4 runs (18 atoms, 24 k-points): from 13 s (bands at 7 k-points) to 51 s (bands at 83 k-points) on 16 vCPUs, summing to 2.2 min.", "Gaussian-process model of a hybrid's correction to the bands, 3 runs: 1 to 2 s each on 4 vCPUs (AMD EPYC), summing to 5 s.", "HSE06+SOC single point with band energies, 3 runs (18 atoms, 12 k-points, light settings): from 65 s (bands at 9 k-points) to 78 s (bands at 12 k-points) on 32 vCPUs (AMD EPYC), summing to 3.5 min.", "r²SCAN+SOC single point with band energies, 4 runs (18 atoms, 24 k-points): from 52 s (bands at 91 k-points) to 90 s (bands at 90 k-points) on 16 vCPUs (Intel Xeon), summing to 4.3 min.", "BoltzTraP2, band interpolation and Boltzmann transport, 3 runs (18 atoms, 18 bands): from 22 s to 30 s (both of those: 482 irreducible k-points) on 4 vCPUs, summing to 76 s.", "BoltzTraP2, band interpolation and search for valleys (18 atoms, 18 bands, 125 irreducible k-points): 5 s on 4 vCPUs (AMD EPYC).", "Together these used 3.7 vCPU-hours."]}}